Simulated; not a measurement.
{"formula": "CeMg2H7", "space_group": "P4_12_12", "property": "refractive index and optical absorption", "method": {"name": "r²SCAN by independent particles, moved to HSE06's gap, without excitons, local fields, phonons or spin–orbit coupling", "program": "dft", "known_error": "We have no test on magnets, and in our tests on 54 other crystals with direct gaps over 1.2 eV, it missed the refractive index measured below the gap by 3% on average."}, "notes": ["Spin–orbit coupling, which is left out, splits a partly filled f shell, and may change the gap and this spectrum markedly.", "The onsets share the error of HSE06's gap. We have no test on such magnets, and in our tests on 44 magnetic insulators of 3d metals HSE06 missed the measured gap by 0.7 eV on average.", "Coordinates of k are in the reciprocal axes of the conventional cell.", "The remaining notes are on the crystal's structure and ground state.", "r²SCAN leaves the 4f electron of trivalent Ce at the Fermi level, which can make an insulator a metal. A partly filled 4f shell has several states in r²SCAN, and a calculation can end in one that is up to 0.1 eV per atom above the lowest.", "Beside the open 4f shell of trivalent Ce, Eu or Yb, the gap in r²SCAN usually opens at the 4f levels, and was 4 to 8 times too narrow in our tests on five oxides.", "r²SCAN can choose the wrong magnetic order, or give one to a crystal that really has none."], "caution": "Some of these results are doubtful; see the notes after them.", "values": {"refractive_index_at_long_wavelengths": 2.1, "electronic_permittivity": 4.4, "refractive_index_at_589_nm": 2.16, "refractive_index_at_589_nm_by_polarisation": {"across c": 2.15, "along c": 2.18}, "birefringence_at_long_wavelengths": 0.027, "birefringence_at_589_nm": 0.033, "abbe_number": 23, "onset_of_direct_absorption_at_1_per_μm_eV": 3.1, "onset_above_band_gap_eV": 0.03, "onset_of_direct_absorption_at_10_per_μm_eV": 5.34, "direct_absorption_at_589_nm_per_μm": 0, "efficiency_of_an_ideal_solar_cell_0.5_μm_thick_by_direct_absorption_percent": 3.0}, "structure": {"cell": {"a": 6.28, "c": 9.435}, "sites": [["Ce", "4a", 0.2277, 0.2277, 0], ["Mg", "8b", 0.025, 0.7372, 0.9004], ["H", "4a", 0.7413, 0.7413, 0], ["H", "8b", 0.0352, 0.9657, 0.3793], ["H", "8b", 0.0626, 0.4285, 0.8231], ["H", "8b", 0.1614, 0.6961, 0.5046]], "relaxed_in": "r²SCAN", "starting_structure": "a calculated one from the Materials Project"}, "ground_state": {"method": "r²SCAN", "program": "dft", "energy_above_hull_meV_per_atom": 4, "magnetic_order": "ferromagnetic", "kind_of_order_is_decided_in_this_method": false}, "notes_on_the_results": {"notes": ["Every transition is moved up by 2.31 eV, which makes the least direct gap 3.08 eV, as in HSE06. That is also its band gap.", "The transition across r²SCAN's least direct gap, at a point near k = (0, 0, 0.33), is forbidden or nearly so: its Kane energy 2|p|²/m is under 0.01 eV. No transition at that point up to 3.0 eV higher has a mean Kane energy of 1 eV.", "The polarisations' onsets lie close together: their spread, from where one reaches 1 per μm to where all do, is 0.01 eV.", "Up to 10 eV, the mean ε₂, smoothed, has peaks of 0.56 at 3.3 eV and 7.4 at 7.7 eV.", "Sunlight (AM1.5G) offers 1.5 mA/cm² above the band gap of 3.08 eV, of which a film 500 nm thick on a mirror, with no reflection at its front, absorbs 1.2. With only the radiative loss of a perfect absorber with that gap, a film's efficiency would be 3.0%. That is as uncertain as the absorption near the edge.", "The shift exceeds the gap that it corrects, so the strength of the absorption near the edge is uncertain. Where that absorption is strong, the index is uncertain too, even at long wavelengths. In a magnet one shift for all transitions is crude, and those within an ion's own shell, which colour many such crystals, are missing. r²SCAN misplaces the f levels of Ce, so the transitions from or to them are unreliable.", "The remaining notes are on the crystal's structure and ground state.", "The magnetic order is undecided, since the lowest states are too close to rank with confidence.", "The gap depends on the order: in r²SCAN and on the same k-points, another state, with opposed spins and no net moment, has a gap that is 0.08 eV wider."]}, "run_times": {"this_property": ["HSE06 single point with band energies (40 atoms, 32 k-points, bands at 3 k-points, spin-polarised): 11 min on 16 vCPUs (AMD EPYC).", "r²SCAN single point with independent-particle optics, 2 runs (40 atoms, 108 k-points, spin-polarised): 1.8 min (1 k-point for the optics, 96 empty bands) and 11 min (141 empty bands) on 16 vCPUs (AMD EPYC).", "Together these used 6.4 vCPU-hours."]}}